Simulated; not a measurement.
{"formula": "Na2Ti2As2O", "space_group": "I4/mmm", "property": "sound speeds, the Debye temperature, and rough estimates of the thermal conductivity", "method": {"name": "Christoffel's equation for sound, starting from the crystal as relaxed in PBE", "program": "dft", "run_in": "PBE", "by_quantity": ["Debye temperature, longitudinal speed of sound, transverse speed of sound: PBE, from the elastic constants"], "in_general": "The elastic constants, from strained cells in the ground state's own method, give the speeds and the Debye temperature. Cahill's model gives the conductivity of a glass, and Slack's formula a rough one for the crystal, with no scattering calculated and the anharmonicity guessed from Poisson's ratio. In our test on 51 measured crystals, with r²SCAN's elastic constants, Slack's was typically off by a factor of 2.6, either way. The ground state's own program gives the stresses. Our own scripts fit the elastic constants to them, and apply the published formulas.", "caveats": ["The ground state's runs didn't search the filling of the open d or f shell, so a state of lower energy, perhaps with a gap, may have been missed."]}, "structure": {"cell": {"a": 4.073, "c": 15.405}, "sites": [["Na", "4e", 0, 0, 0.1817], ["Ti", "4c", 0, 0.5, 0], ["As", "4e", 0, 0, 0.3822], ["O", "2a", 0, 0, 0]], "relaxed_in": "PBE", "starting_structure": "a calculated one from the Materials Project"}, "values": {"longitudinal_sound_speed_of_a_polycrystal_in_km/s": 5.31, "shear_sound_speed_of_a_polycrystal_in_km/s": 3.08, "Debye_mean_of_the_sound_speeds_in_km/s": 3.33, "highest_sound_speed_in_any_direction_in_km/s": 6.54, "lowest_sound_speed_in_any_direction_in_km/s": 2.55, "acoustic_impedance_of_a_polycrystal_in_MRayl": 21.2, "Debye_temperature_from_the_elastic_constants_in_K": 377, "least_lattice_thermal_conductivity_at_300_K_by_Cahill's_model_in_W/(m_K)": 0.83, "lattice_thermal_conductivity_at_300_K_by_Slack's_formula_in_W/(m_K)": null}, "notes_on_the_results": {"notes": ["Sound, from the elastic constants by the DFT code's PBE: in a polycrystal 5.31 km/s lengthwise and 3.08 in shear, from a bulk modulus of 62.0 GPa, a shear modulus of 38.0 GPa and a density of 4.00 g/cm³. Its acoustic impedance is 21.2 MRayl.", "The three waves' speeds in km/s are 6.26, 3.86 and 2.55 along a; 4.33, 2.55 and 2.55 along c. Over all directions they range from 2.55 to 6.54.", "Debye temperature: 377 K, from a mean speed of 3.33 km/s, which is over the single crystal's directions and weights the slowest waves most.", "Cahill's model gives 0.83 W/(m K) at 300 K for the conductivity that its lattice would have as a glass, which is roughly the least that it could have.", "In PBE it is a metal, whose electrons carry and scatter heat, so Slack's estimate is left out."]}, "run_times": {"this_calculation": ["PBE relaxation in a fixed cell for the elastic constants, 9 runs (14 atoms, 1,183 k-points, spin-polarised): from 2.0 min (3 steps) to 11 min (5 steps) on 16 vCPUs, summing to 63 min."]}}